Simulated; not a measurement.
{"material": "Ba on GaSb(001)", "family": "semiconductors under one contact", "design": {"semiconductor": "GaSb", "face": "(001)", "contact": "Ba"}, "name": "Ba on GaSb(001)", "semiconductor": "GaSb", "semiconductor_face": "(001)", "contact": "Ba", "contact_structure": "bcc", "contact_space_group": "Im-3m", "spin": "none, so any magnetic order is left out", "terminating_element": null, "segregated_element": null, "method": "Periodic cells of alternating semiconductor and contact, each with two interfaces and its own orientation of the contact, which takes the strain. The learned potential PET-MAD chose each cell's endings and arrangement. Our DFT code then relaxed all but the semiconductor's middle in r²SCAN (PAW, 480 eV). A barrier joins r²SCAN's Fermi level to the bulk's HSE06 band edges through the electrostatic potential in that middle, with spin–orbit coupling in the valence edge. It and the interface energy are means of the cell's two interfaces. The interface energy is against the bulk semiconductor and the strained contact, whose strain energy is the learned potential's, at the chemical potentials given, which are in the middle of any range that is left free, and against the pure element for any added atoms. That with no reservoir has each cell at the potentials that favour it least, of those that the two crystals allow. A relaxation has settled once its forces are under 0.12 eV/Å and the next step promises under 0.03 eV, or once they are under 0.35 eV/Å and two steps have gained under 0.03 eV.", "check_against_measurements": {"summary": "The calculated electron barriers were compared with 84 published values, for cleanly laid metals and a few silicides on 16 semiconductors, and their difference between two semiconductors under one contact was 0.42 eV off (root mean square), or 0.38 eV without two partly finished cases. Diamond, SiC, GaN and ZnO were then set aside, as their barriers had been 0.6 to 1.2 eV off in separate checks of changing the contact, and on the other eleven it was 0.30 eV off, against 0.58 eV for predicting none, with barriers that were 0.16 eV too low on average, and nearly 0.4 eV on ZnS, ZnTe and CdTe. The difference between two contacts on one III–V crystal was worse than predicting none, and so was that between two nitrides or other such compounds on Si or Ge. On Ge, counting a later comparison, six of the seven contacts that were calculated under 0.35 eV measure 0.49 to 0.60. The ordered alloys, InAs, GaSb, AlSb, AlP, BP, BAs, BeTe, CdSe, the polar faces of CdS, compound contacts on any of these but Si and Ge, hole barriers, interface energies and the effect of changing the face are unchecked.", "properties": {"electron barrier": {"bar": "missed, with an error in a change of 0.42 eV, against a bar of 0.40 and 1.50 for predicting no change, once two partly finished cases are counted", "least_change_taken_as_resolved": "0.45 eV"}}, "failed": {"a barrier's change between two contacts on one III–V crystal": "an error in a change of 0.22 eV, against a bar of 0.40 and 0.17 for predicting no change", "a barrier's change between two nitrides or other such compounds on Si or Ge": "an error in a change of 0.36 eV, against a bar of 0.40 and 0.26 for predicting no change"}}, "notes": ["every interface is clean and at 0 K; the search lets the outer 3 to 4 Å of each crystal mix, which for a reactive metal can take up most or all of the contact, as that may be only 11 Å thick", "the search is short and can miss the lowest arrangement, and the barriers have no image lowering or band bending", "the k-mesh is shifted to leave out the zone's centre, so states at a band's very edge aren't sampled; a negative barrier means that the Fermi level lies in the band, and its size is rough", "VASP supplied the band edges' small steps from the k-mesh to the true extrema, and the spin–orbit shift"], "caution": "Some of these results are doubtful; see the notes after them.", "electron_barrier_eV": 0.13, "hole_barrier_eV": 0.41, "hse06_band_gap_eV": 0.54, "interface_energy_J_per_m2": -3.02, "interface_energy_with_no_reservoir_J_per_m2": -2.88, "values_are": "means over the cells", "cells_without_a_result": 0, "barrier_standard_error_eV": 0.14, "barrier_standard_error_is": "from the 0.14 eV by which such a contact's cells usually scatter", "chemical_potentials_against_the_elements_eV": {"Ga": -0.23, "Sb": -0.23, "Ba": 0.0}, "cells": [{"contact_face": "(100)", "contact_strains_percent": [-4.3, -4.3], "area_angstrom2": 94.0, "formula": "Ba23Ga40Sb47", "electron_barrier_eV": 0.13, "hole_barrier_eV": 0.41, "interface_energy_J_per_m2": -3.02, "k_mesh": [4, 4, 1], "largest_force_eV_per_angstrom": 0.101, "relaxation_settled": true, "thickest_mixed_layer_angstrom": 7.7, "contact_atoms": 23, "contact_atoms_over_3.6_angstrom_from_the_semiconductors": 0, "structure_from_the_learned_potential": {"lattice_angstrom": [[4.336, 8.672, 0.0], [-8.672, 4.336, 0.0], [-4.561, 0.806, 39.342]], "species": ["Sb", "Sb", "Sb", "Sb", "Ba", "Ba", "Ba", "Ba", "Ga", "Sb", "Sb", "Ga", "Ga", "Ba", "Ba", "Ba", "Ba", "Ga", "Ga", "Sb", "Sb", "Sb", "Sb", "Sb", "Ga", "Ga", "Ga", "Ga", "Ga", "Sb", "Sb", "Sb", "Sb", "Sb", "Ga", "Ga", "Ga", "Ga", "Ga", "Sb", "Sb", "Sb", "Sb", "Sb", "Ga", "Ga", "Ga", "Ga", "Ga", "Sb", "Sb", "Sb", "Sb", "Sb", "Ga", "Ga", "Ga", "Ga", "Ga", "Sb", "Sb", "Sb", "Sb", "Sb", "Ga", "Ga", "Ga", "Ga", "Ga", "Sb", "Sb", "Sb", "Sb", "Sb", "Ga", "Ga", "Ga", "Ga", "Ga", "Sb", "Sb", "Sb", "Sb", "Sb", "Ba", "Ga", "Ga", "Ga", "Ba", "Ba", "Sb", "Ba", "Ba", "Ba", "Sb", "Ba", "Ga", "Ga", "Sb", "Sb", "Sb", "Ba", "Ba", "Ba", "Ba", "Sb", "Ba", "Ba", "Ba", "Ba"], "cartesian_positions_angstrom": [[-2.148, 11.171, -18.562], [2.008, 4.144, -17.017], [2.652, 9.192, -17.279], [-2.476, 6.242, -17.774], [-7.184, 5.169, -16.164], [0.421, 6.837, -15.682], [-3.51, 9.185, -15.869], [-3.448, 3.16, -16.12], [2.879, 9.103, -14.537], [2.107, 4.127, -14.057], [-1.582, 11.473, -13.765], [0.784, 9.646, -13.272], [-1.656, 8.726, -13.083], [-4.412, 6.357, -12.002], [-0.044, 2.141, -11.952], [-4.514, 10.838, -12.001], [0.155, 6.46, -11.521], [-3.178, 2.109, -11.064], [-1.234, 10.988, -11.014], [-6.455, 8.54, -10.111], [-2.197, 4.404, -10.088], [-2.192, 8.617, -10.127], [-6.573, 4.521, -9.96], [2.238, 8.604, -9.931], [0.047, 4.289, -8.505], [-4.388, 8.668, -8.478], [-4.355, 4.395, -8.435], [-0.004, 8.665, -8.461], [-8.66, 4.354, -8.323], [-0.011, 10.853, -6.933], [-4.32, 6.537, -6.887], [-4.332, 10.814, -6.895], [-0.002, 2.202, -6.87], [-0.011, 6.475, -6.933], [2.168, 6.504, -5.366], [-2.168, 2.168, -5.366], [-2.168, 6.504, -5.366], [-2.168, 10.84, -5.366], [-6.504, 6.504, -5.366], [2.168, 8.672, -3.833], [-2.168, 4.336, -3.833], [-2.168, 8.672, -3.833], [-6.504, 4.336, -3.833], [-6.504, 8.672, -3.833], [-4.336, 8.672, -2.3], [0.0, 0.0, -2.3], [0.0, 4.336, -2.3], [0.0, 8.672, -2.3], [-4.336, 4.336, -2.3], [-4.336, 10.84, -0.766], [0.0, 2.168, -0.766], [0.0, 6.504, -0.766], [0.0, 10.84, -0.766], [-4.336, 6.504, -0.766], [-2.168, 6.504, 0.766], [-2.168, 10.84, 0.766], [-6.504, 6.504, 0.766], [2.168, 6.504, 0.766], [-2.168, 2.168, 0.766], [-2.168, 8.672, 2.3], [-6.504, 4.336, 2.3], [-6.504, 8.672, 2.3], [2.168, 8.672, 2.3], [-2.168, 4.336, 2.3], [0.0, 4.336, 3.833], [0.0, 8.672, 3.833], [-4.336, 4.336, 3.833], [-4.336, 8.672, 3.833], [0.0, 0.0, 3.833], [0.0, 6.504, 5.366], [0.0, 10.84, 5.366], [-4.336, 6.504, 5.366], [-4.336, 10.84, 5.366], [0.0, 2.168, 5.366], [-6.476, 6.595, 6.874], [2.158, 6.551, 6.941], [-2.181, 2.069, 6.955], [-2.176, 6.487, 6.913], [-2.169, 10.857, 6.839], [-6.513, 4.362, 8.377], [-2.056, 8.745, 8.484], [2.088, 8.638, 8.712], [-6.512, 8.733, 8.542], [-2.176, 4.301, 8.531], [0.104, 2.064, 9.906], [-4.388, 3.101, 9.183], [-4.284, 7.416, 9.481], [-0.034, 9.642, 10.433], [-0.275, 6.444, 10.185], [-4.151, 10.848, 10.191], [-7.69, 4.46, 12.734], [-4.436, 5.37, 11.944], [-1.853, 10.179, 13.763], [-0.091, 3.44, 13.574], [-5.15, 8.659, 13.171], [1.925, 7.911, 13.218], [-1.412, 6.428, 13.965], [-3.468, 7.319, 14.941], [-1.974, 1.008, 15.964], [0.078, 5.304, 16.322], [-6.544, 2.958, 17.436], [-5.22, 10.407, 16.232], [-0.518, 8.555, 17.697], [-6.916, 5.958, 15.805], [-3.17, 4.116, 16.32], [-4.112, 7.201, 17.563], [-0.177, 5.138, 19.831], [-4.452, 9.463, 20.0], [-0.368, 0.92, 19.028], [-5.067, 4.587, 20.141]]}, "structure_relaxed_in_r2scan": {"lattice_angstrom": [[4.336, 8.672, 0.0], [-8.672, 4.336, 0.0], [-4.601, 0.845, 39.402]], "species": ["Sb", "Sb", "Sb", "Sb", "Ba", "Ba", "Ba", "Ba", "Ga", "Sb", "Sb", "Ga", "Ga", "Ba", "Ba", "Ba", "Ba", "Ga", "Ga", "Sb", "Sb", "Sb", "Sb", "Sb", "Ga", "Ga", "Ga", "Ga", "Ga", "Sb", "Sb", "Sb", "Sb", "Sb", "Ga", "Ga", "Ga", "Ga", "Ga", "Sb", "Sb", "Sb", "Sb", "Sb", "Ga", "Ga", "Ga", "Ga", "Ga", "Sb", "Sb", "Sb", "Sb", "Sb", "Ga", "Ga", "Ga", "Ga", "Ga", "Sb", "Sb", "Sb", "Sb", "Sb", "Ga", "Ga", "Ga", "Ga", "Ga", "Sb", "Sb", "Sb", "Sb", "Sb", "Ga", "Ga", "Ga", "Ga", "Ga", "Sb", "Sb", "Sb", "Sb", "Sb", "Ba", "Ga", "Ga", "Ga", "Ba", "Ba", "Sb", "Ba", "Ba", "Ba", "Sb", "Ba", "Ga", "Ga", "Sb", "Sb", "Sb", "Ba", "Ba", "Ba", "Ba", "Sb", "Ba", "Ba", "Ba", "Ba"], "cartesian_positions_angstrom": [[-2.085, 11.136, -18.549], [2.06, 4.134, -17.027], [2.677, 9.209, -17.279], [-2.453, 6.23, -17.808], [-7.175, 5.128, -16.17], [0.464, 6.828, -15.672], [-3.463, 9.155, -15.872], [-3.497, 3.146, -16.147], [2.897, 9.087, -14.574], [2.128, 4.079, -14.108], [-1.534, 11.466, -13.708], [0.808, 9.664, -13.337], [-1.642, 8.742, -13.075], [-4.422, 6.303, -11.977], [-0.072, 2.154, -11.971], [-4.534, 10.883, -12.031], [0.162, 6.477, -11.503], [-3.204, 2.054, -11.074], [-1.261, 10.991, -10.913], [-6.454, 8.552, -10.11], [-2.197, 4.368, -10.088], [-2.202, 8.579, -10.11], [-6.622, 4.53, -9.924], [2.236, 8.602, -9.887], [0.035, 4.281, -8.512], [-4.387, 8.683, -8.482], [-4.358, 4.404, -8.44], [-0.019, 8.656, -8.437], [-8.686, 4.348, -8.279], [-0.011, 10.857, -6.938], [-4.323, 6.549, -6.89], [-4.33, 10.804, -6.876], [-0.004, 2.208, -6.862], [-0.009, 6.456, -6.923], [2.168, 6.504, -5.366], [-2.168, 2.168, -5.366], [-2.168, 6.504, -5.366], [-2.168, 10.84, -5.366], [-6.504, 6.504, -5.366], [2.168, 8.672, -3.833], [-2.168, 4.336, -3.833], [-2.168, 8.672, -3.833], [-6.504, 4.336, -3.833], [-6.504, 8.672, -3.833], [-4.336, 8.672, -2.3], [0.0, 0.0, -2.3], [0.0, 4.336, -2.3], [0.0, 8.672, -2.3], [-4.336, 4.336, -2.3], [-4.336, 10.84, -0.766], [0.0, 2.168, -0.766], [0.0, 6.504, -0.766], [0.0, 10.84, -0.766], [-4.336, 6.504, -0.766], [-2.168, 6.504, 0.766], [-2.168, 10.84, 0.766], [-6.504, 6.504, 0.766], [2.168, 6.504, 0.766], [-2.168, 2.168, 0.766], [-2.168, 8.672, 2.3], [-6.504, 4.336, 2.3], [-6.504, 8.672, 2.3], [2.168, 8.672, 2.3], [-2.168, 4.336, 2.3], [0.0, 4.336, 3.833], [0.0, 8.672, 3.833], [-4.336, 4.336, 3.833], [-4.336, 8.672, 3.833], [0.0, 0.0, 3.833], [0.0, 6.504, 5.366], [0.0, 10.84, 5.366], [-4.336, 6.504, 5.366], [-4.336, 10.84, 5.366], [0.0, 2.168, 5.366], [-6.477, 6.55, 6.906], [2.146, 6.557, 6.947], [-2.172, 2.108, 6.952], [-2.194, 6.424, 6.871], [-2.173, 10.85, 6.835], [-6.412, 4.309, 8.429], [-2.103, 8.67, 8.322], [2.125, 8.69, 8.694], [-6.559, 8.766, 8.542], [-2.151, 4.308, 8.534], [0.131, 2.027, 9.942], [-4.294, 2.972, 9.436], [-4.304, 7.429, 9.319], [0.702, 9.957, 11.144], [-0.324, 6.682, 10.203], [-4.005, 10.785, 10.23], [-7.645, 4.463, 12.78], [-4.443, 5.42, 11.858], [-1.609, 10.239, 13.81], [-0.668, 3.154, 13.496], [-4.987, 8.673, 13.182], [1.972, 7.764, 13.313], [-1.238, 6.508, 14.003], [-3.36, 7.293, 14.915], [-2.014, 0.978, 16.043], [0.115, 5.246, 16.221], [-6.492, 3.017, 17.441], [-5.13, 10.394, 16.232], [-0.581, 8.53, 17.683], [-6.862, 6.151, 15.757], [-3.177, 4.128, 16.412], [-4.051, 7.214, 17.592], [-0.165, 5.184, 19.826], [-4.505, 9.384, 20.099], [-0.341, 0.862, 19.029], [-5.084, 4.577, 20.2]]}}], "notes_on_the_results": {"notes": ["in cell 1 the two interfaces together are rich in the semiconductor's anions, as the search could choose among a face's endings and add atoms; a real contact with fewer to draw on could have another barrier", "in cell 1 none of the contact's atoms is clear of the semiconductor's, so the Fermi level is the reacted layer's, which needn't be a metal", "at electron barriers under 0.20 eV the Fermi level is inside r²SCAN's own conduction band, whose electrons may hold the barrier up", "in its cell the two crystals have mixed, so the interface isn't abrupt: the barrier there is that of the mixed layer found, and not of the contact's own crystal and face, and the interface energy includes the heat of that reaction, as far as this thin cell and short search let it go", "the search could add or remove atoms at the chemical potentials given, as if from a reservoir, and the interface energy includes what that gained; had the two crystals been their only source, with pure elements left over, the same cells would give −2.88 J/m², or less if those elements reacted in turn", "in cell 1 the thin contact has sheared, changed its structure or lost its order, as most atoms in its middle have left its crystal's sites, and the interface energy includes what that gained", "the calculated gap is 0.2 to 0.4 eV narrower than the measured one"]}, "run_times": ["structure search with the learned potential PET-MAD, 2 runs (110 to 130 atoms): 583 to 1,060 s each on 16 vCPUs (AMD EPYC).", "r²SCAN relaxation in our DFT code (110 atoms): 319 s on 16 vCPUs (Intel Xeon).", "r²SCAN single point in our DFT code (110 atoms): 368 s on 60 vCPUs (AMD EPYC)."]}